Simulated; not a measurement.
{"formula": "Pr(HCO2)3", "space_group": "R3m", "property": "electronic permittivity and Born charges", "method": {"name": "HSE06 perturbation theory, with the ions held, on the structure from r²SCAN", "program": "our DFT code", "known_error": "In our tests of HSE06 on 19 crystals without moments, the electronic permittivity was typically 2% from the measured one, and at worst 35% too low, but no tested crystal was molecular or hydrogen-bonded or had 4f in the core."}, "notes": ["The indices and the reflectance, at normal incidence, hold well below the gap and above the vibrations, and the polarisability is by Clausius and Mossotti's relation. A single permittivity is a mean over directions, and the single index and the reflectance follow from the mean electronic permittivity. The principal indices are listed lowest first, and the birefringence is their spread.", "Tensors have x along a and y in the plane of a and b, and a Born tensor is that of the atom at its site's listed position, with a row for each direction of the field. An element's sites are numbered in the structure's order.", "The structure's stability wasn't tested in HSE06.", "The remaining notes are on the crystal's structure and ground state.", "Pr is calculated as trivalent, with its 4f electrons held in the core, so their moment and levels are left out. Its PAW file is pslibrary's, regenerated with an added f projector that was set by agreement with VASP.", "Pr's filled 4f level can really lie above the anions' bands, and narrow the gap greatly.", "The gap in r²SCAN is usually too narrow, unless a real 4f level lies inside it."], "structure": {"cell": {"a": 10.645, "c": 4.115}, "sites": [["Pr", "3a", 0, 0, 0], ["H", "9b", 0.1613, 0.8387, 0.4599], ["C", "9b", 0.1803, 0.8197, 0.207], ["O", "9b", 0.1345, 0.8655, 0.9827], ["O", "9b", 0.2483, 0.7517, 0.1633]], "relaxed_in": "r²SCAN", "starting_structure": "a measured one from the Crystallography Open Database"}, "values": {"electronic_permittivity": 2.81, "refractive_index": 1.68, "principal_refractive_indices": [1.666, 1.682, 1.682], "birefringence": 0.016, "reflectance_below_the_gap": 0.064, "electronic_polarisability_Å3_per_formula_unit": 12.1, "electronic_permittivity_tensor": [[2.83, 0, 0], [0, 2.83, 0], [0, 0, 2.78]], "born_charges_e": [{"site": "Pr", "mean": 4.18, "tensor": [[4.28, 0, 0], [0, 4.28, 0], [0, 0, 4.0]]}, {"site": "H", "mean": 0.11, "tensor": [[0.07, 0.06, -0.01], [0.06, 0.13, 0.01], [-0.01, 0.01, 0.14]]}, {"site": "C", "mean": 1.61, "tensor": [[2.52, -1.25, 0.77], [-1.25, 1.09, -0.44], [0.53, -0.3, 1.22]]}, {"site": "O1", "mean": -1.5, "tensor": [[-1.99, 0.79, -0.98], [0.79, -1.07, 0.56], [-0.42, 0.24, -1.45]]}, {"site": "O2", "mean": -1.62, "tensor": [[-2.33, 0.91, 0.21], [0.91, -1.27, -0.12], [-0.22, 0.13, -1.25]]}]}, "ground_state": {"method": "r²SCAN", "program": "our DFT code", "energy_above_hull_meV_per_atom": 120, "magnetic_order_without_4f_moments": "none"}, "run_times": {"this_property": ["Our DFT code, HSE06 single point (13 atoms, 20 k-points): 14 s on 16 vCPUs (AMD EPYC).", "Our DFT code, HSE06 DFPT permittivity and Born charges with their ground state (13 atoms, 20 k-points, 24-point k-mesh for the field's response in a reduced basis, 192-point k-mesh for the sum of the electric susceptibility, 3×3×3 k-mesh for the exact exchange in that response): 35 min on 32 vCPUs (Intel Xeon).", "Together these used 19 vCPU-hours."]}}